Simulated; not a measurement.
{"series": "C atoms through openings in monolayer 1H-WS₂", "what_changes": "the opening", "about": "These values are gathered from the members' own records, and the series may have further members that aren't given here. A pair of members is compared in the methods that have both. The methods disagree on it if two put it in opposite orders, each by more than any stated margin, and it's otherwise too close to tell if one is within that margin. Signs are counted likewise. A percentage is null where the mean size is within the margin. Agreement between methods doesn't show that they're right.", "quantities": [{"quantity": "the barrier for one neutral atom to pass through, from where it lands on the upper face (0 where it falls into the opening; a low one can hide a deep trap, as it leaves out the energy to get away), in eV", "methods_and_checks": ["Plane-wave PAW DFT in VASP 6.6.1, on a neutral, free-standing sheet. r²SCAN+rVV10 (in TaS₂ and NbS₂, rev-vdW-DF2) relaxed the minima and paths, which the learned potential PET-MAD-S 1.6 proposed, and the other functionals are single points at its structures. Energies are static, with no zero-point terms. This kind missed its only measured barrier: r²SCAN+rVV10 gives 4.2 eV for H through flat graphene, four times the 1.0 eV that one lab infers for it (Sun et al., arXiv:1912.09220), perhaps of another process. H's binding to graphene is within 3% of a value inferred from its lifetime on graphite, and Si's bond in graphene's vacancy within 4% of its imaged length. Six of seven observed sites or moments are right. The exception is H on h-BN, which is seen on B in a thin film, and here rests unbonded. Nothing is checked for the chalcogenides, or for a barrier at a defect. The search can miss a lower path or minimum. Two random cases that were searched again, harder and from another seed, gave the same within 1 meV, which is too few to say how often. The cell's size is still untested for atoms. The other functionals are at the main one's lattice constant, so part of their spread is strain. In graphene and h-BN, RPBE gains about 0.8 eV for each Å by which the sheet's bonds lengthen in all, which can be most of a low barrier, and rev-vdW-DF2 a third of that. "], "members": [{"member": "no defect", "note": "A trap lies on the path, out of which the atom has to climb about 3.7 eV in r²SCAN+rVV10, more than the barrier from above. The top isn't a saddle, but the lowest point nearby at which the states of 0 and 2 μB cross in r²SCAN+rVV10, so this path changes its total spin there, and no rate is given. Only those two were calculated there. Each functional's energy is the mean of the two, with the weights at which r²SCAN+rVV10's forces cancel, and the top's moments, gaps and charge are those of the state of 0 μB. ", "r²SCAN+rVV10": 0.97, "HSE06+D3(BJ)": 1.02, "rev-vdW-DF2": 0.71, "RPBE+D3(0)": 0.9}, {"member": "one S vacancy in the upper face", "note": "In r²SCAN+rVV10 the top lies 1.8 eV under the free atom, so the barrier and any rate are only those of moving between two bound sites, and not of getting free.", "r²SCAN+rVV10": 5.2, "HSE06+D3(BJ)": 5.29, "rev-vdW-DF2": 5.04, "RPBE+D3(0)": 4.99}, {"member": "two S vacancies, one in each face and as close as they can be", "note": "In r²SCAN+rVV10 the top lies 7.5 eV under the free atom, so the barrier and any rate are only those of moving between two bound sites, and not of getting free. In r²SCAN+rVV10 the opening holds the atom 6.2 eV more tightly than the perfect sheet's face does, so getting away costs more than passing.", "r²SCAN+rVV10": 0.51, "HSE06+D3(BJ)": 0.49, "rev-vdW-DF2": 0.57, "RPBE+D3(0)": 0.58}], "agreement": {"margin": 0.1, "all methods": {"on_each_member's_sign": {"agree": 3, "disagree": 0}, "on_each_pair's_order": {"agree": 3, "disagree": 0}}, "HSE06+D3(BJ) against r²SCAN+rVV10": {"on_each_member's_sign": {"agree": 3, "disagree": 0}, "on_each_pair's_order": {"agree": 3, "disagree": 0}, "mean_difference": 0.04, "mean_absolute_difference_as_percent_of_the_mean_size": 2.4, "mean_absolute_difference_in_changes_between_members_as_percent_of_their_mean_size": 2.3}, "rev-vdW-DF2 against r²SCAN+rVV10": {"on_each_member's_sign": {"agree": 3, "disagree": 0}, "on_each_pair's_order": {"agree": 3, "disagree": 0}, "mean_difference": -0.12, "mean_absolute_difference_as_percent_of_the_mean_size": 7.2, "mean_absolute_difference_in_changes_between_members_as_percent_of_their_mean_size": 6.8}, "RPBE+D3(0) against r²SCAN+rVV10": {"on_each_member's_sign": {"agree": 3, "disagree": 0}, "on_each_pair's_order": {"agree": 3, "disagree": 0}, "mean_difference": -0.07, "mean_absolute_difference_as_percent_of_the_mean_size": 5.2, "mean_absolute_difference_in_changes_between_members_as_percent_of_their_mean_size": 6.0}}}, {"quantity": "the atom's binding energy in the deepest minimum that was found at the opening with the sheet's atoms in their places, from the free atom (positive where it binds), in eV", "methods_and_checks": ["Plane-wave PAW DFT in VASP 6.6.1, on a neutral, free-standing sheet. r²SCAN+rVV10 (in TaS₂ and NbS₂, rev-vdW-DF2) relaxed the minima and paths, which the learned potential PET-MAD-S 1.6 proposed, and the other functionals are single points at its structures. Energies are static, with no zero-point terms. This kind missed its only measured barrier: r²SCAN+rVV10 gives 4.2 eV for H through flat graphene, four times the 1.0 eV that one lab infers for it (Sun et al., arXiv:1912.09220), perhaps of another process. H's binding to graphene is within 3% of a value inferred from its lifetime on graphite, and Si's bond in graphene's vacancy within 4% of its imaged length. Six of seven observed sites or moments are right. The exception is H on h-BN, which is seen on B in a thin film, and here rests unbonded. Nothing is checked for the chalcogenides, or for a barrier at a defect. The search can miss a lower path or minimum. Two random cases that were searched again, harder and from another seed, gave the same within 1 meV, which is too few to say how often. The cell's size is still untested for atoms. The other functionals are at the main one's lattice constant, so part of their spread is strain. In graphene and h-BN, RPBE gains about 0.8 eV for each Å by which the sheet's bonds lengthen in all, which can be most of a low barrier, and rev-vdW-DF2 a third of that. "], "members": [{"member": "no defect", "note": "In r²SCAN+rVV10 a minimum with an atom of the sheet out of its place lies 1.73 eV deeper.", "r²SCAN+rVV10": 2.6, "HSE06+D3(BJ)": 2.79, "rev-vdW-DF2": 3.0, "RPBE+D3(0)": 2.49}, {"member": "one S vacancy in the upper face", "r²SCAN+rVV10": 6.99, "HSE06+D3(BJ)": 7.17, "rev-vdW-DF2": 7.14, "RPBE+D3(0)": 6.84}, {"member": "two S vacancies, one in each face and as close as they can be", "r²SCAN+rVV10": 7.99, "HSE06+D3(BJ)": 8.32, "rev-vdW-DF2": 7.98, "RPBE+D3(0)": 7.72}], "agreement": {"margin": 0.1, "all methods": {"on_each_member's_sign": {"agree": 3, "disagree": 0}, "on_each_pair's_order": {"agree": 3, "disagree": 0}}, "HSE06+D3(BJ) against r²SCAN+rVV10": {"on_each_member's_sign": {"agree": 3, "disagree": 0}, "on_each_pair's_order": {"agree": 3, "disagree": 0}, "mean_difference": 0.233, "mean_absolute_difference_as_percent_of_the_mean_size": 4.0, "mean_absolute_difference_in_changes_between_members_as_percent_of_their_mean_size": 2.8}, "rev-vdW-DF2 against r²SCAN+rVV10": {"on_each_member's_sign": {"agree": 3, "disagree": 0}, "on_each_pair's_order": {"agree": 3, "disagree": 0}, "mean_difference": 0.18, "mean_absolute_difference_as_percent_of_the_mean_size": 3.2, "mean_absolute_difference_in_changes_between_members_as_percent_of_their_mean_size": 7.6}, "RPBE+D3(0) against r²SCAN+rVV10": {"on_each_member's_sign": {"agree": 3, "disagree": 0}, "on_each_pair's_order": {"agree": 3, "disagree": 0}, "mean_difference": -0.177, "mean_absolute_difference_as_percent_of_the_mean_size": 3.0, "mean_absolute_difference_in_changes_between_members_as_percent_of_their_mean_size": 3.0}}}]}